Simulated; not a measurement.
{"formula": "CrZn3", "space_group": "Cmcm", "property": "orbital make-up of the electronic states", "method": {"name": "r²SCAN, with Löwdin's projections of the states", "program": "our DFT code", "known_error": "In our tests on 61 crystals, our DFT code and VASP agreed within 0.05 eV on a centre and 1 point on a share nine times in ten, but another choice of orbitals often changes a share by 10 to 60% of itself, and typically moves a centre by 0.1 eV, or by 0.3 for an early metal's d and 0.7 for a metal's p."}, "notes": ["Our DFT code projects the states on free atoms' orbitals, made orthogonal by Löwdin's method, and our own script averages over energy, so counts and shares are approximate.", "A shell's centre is the mean energy of the middle 80% of its filled states, over all its element's atoms, and its marks are the means around their 10% and 90% points. Its count includes its share of the bonds, so a formally empty shell has one too.", "In our tests against measurement (in arXiv:1505.05245 and arXiv:2007.11150), r²SCAN put the d states of Zn and Cd 1.6 to 3.2 eV too high.", "Energies are from the Fermi level, and states are counted down to −17 eV. A shell may have gaps between its marks, so its centre is a mean and needn't be a level. Weight in a distant band can pull a mark far out, and the centre too.", "Densities of states are of both spins, and are converged to about 5%, except beside narrow peaks and in dips. Those at the Fermi level are averaged over about 0.1 eV, so beside a steep edge they take in its tail.", "The remaining notes are on the crystal's structure and ground state.", "r²SCAN puts the magnetic metals Cr, Fe and Co too low in energy beside many of their compounds, so one that has been made can seem unstable, most of all where that element is among its competing phases.", "r²SCAN can give a metal moments that are too large, or that the real one lacks, and can choose the wrong order."], "caution": "Some of these results are doubtful; see the notes after them.", "values": {"filled_shells": {"Cr 3d": {"electrons_per_atom": 5.4, "centre_eV": -2.01, "lower_mark_eV": -4.4, "upper_mark_eV": -0.7}, "Zn 3d": {"electrons_per_atom": 10.0, "centre_eV": -7.66, "lower_mark_eV": -8.2, "upper_mark_eV": -7.1}}, "states_at_the_fermi_level_per_eV_per_atom": 0.36, "mean_states_per_eV_per_atom_in_ranges_from_the_fermi_level": {"−1.5 to 0 eV": 0.51, "−0.3 to 0 eV": 0.39, "0 to 0.3 eV": 0.31, "0 to 1.5 eV": 0.34}, "shares_at_the_fermi_level_percent": {"Cr 3d": 43, "Zn 3d": 2, "the rest": 55}, "states_at_the_fermi_level_per_eV_per_atom_of_its_element": {"Cr 3d": 0.62, "Zn 3d": 0.009}}, "structure": {"cell": {"a": 5.456, "b": 9.564, "c": 4.352}, "sites": [["Cr", "4c", 0, 0.1724, 0.25], ["Zn", "4c", 0, 0.6624, 0.25], ["Zn", "8g", 0.2542, 0.4194, 0.25]], "relaxed_in": "r²SCAN", "starting_structure": "a calculated one from the Open Quantum Materials Database"}, "ground_state": {"method": "r²SCAN", "program": "our DFT code", "energy_above_hull_meV_per_atom": 64, "magnetic_order": "antiferromagnetic"}, "notes_on_the_results": {"notes": ["Within 1.5 eV of the Fermi level the density of states, per eV and atom and averaged over about 0.1 eV, is highest (0.81) at −1.45 eV. It stays above half of that from −2.88 to −0.63 eV, which reaches beyond those 1.5 eV. Within 1.5 eV of the Fermi level it is lowest (0.17) at +0.65 eV.", "The rest of the states lies in shells that aren't named, such as most elements' outer s, or in no orbital, as between the atoms. At the Fermi level it is so large that the named shells are a poor description. Most metals' empty p shells aren't projected on, so their neighbours' counts and shares take in part of that weight."]}, "run_times": {"this_property": ["Our DFT code, r²SCAN single point with density of states (16 atoms, 224 k-points, 1,260-point k-mesh for the density of states, spin-polarised): 39 s on 16 vCPUs (AMD EPYC)."]}}